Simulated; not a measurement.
{"formula": "C10H14CoN4O8", "space_group": "P-1", "property": "electric field gradients and quadrupole couplings", "method": {"name": "r²SCAN+rVV10", "program": "dft", "known_error": "In our tests on 74 crystals, none a known magnet or with a U, 83 quadrupole couplings lay typically 10% from the measured ones, but small ones can be far off, and in four salts with nearly degenerate d orbitals Fe's Mössbauer splittings were mostly 1.6 to 3 times too large."}, "notes": ["The gradients are for atoms at rest. Vzz is the tensor's principal value of largest size. A coupling is the size of eQVzz/h, for the isotope's tabulated quadrupole moment Q (Stone, IAEA, INDC(NDS)-0833, 2021). A site's number counts its element's sites in the structure's order.", "The gradients are those of the magnetic state, whose order, uneven filling of the orbitals or slight distortion can give a site a gradient or an asymmetry that the structure's symmetry forbids. Where it makes a site's atoms differ, the largest is given. An NQR line leaves out the hyperfine field of that order, which would split it.", "Our tests had no ²H, and no ¹⁴N in a molecule. Where water or a CH₃, NH₃ or NH₄ group turns, a measured coupling is an average, and can be far smaller.", "The remaining notes are on the crystal's structure and ground state.", "Without a U, the gap in r²SCAN+rVV10 of a compound with moments on an open d shell can be several times too narrow.", "r²SCAN+rVV10 can choose the wrong magnetic order, or give one to a crystal that really has none."], "caution": "Some of these results are doubtful; see the notes after them.", "values": {"sites": {"Co": {"Vzz_1e21_V_per_m2": -18.0, "asymmetry": 0.36, "Vzz_axis": "towards a neighbouring N", "isotope": "59Co", "quadrupole_coupling_size_MHz": 183, "highest_NQR_line_MHz": 38.7}, "C1": {"Vzz_1e21_V_per_m2": 3.53, "asymmetry": 0.17}, "C2": {"Vzz_1e21_V_per_m2": 3.4, "asymmetry": 0.61}, "C3": {"Vzz_1e21_V_per_m2": 3.34, "asymmetry": 0.18}, "C4": {"Vzz_1e21_V_per_m2": 3.88, "asymmetry": 0.56}, "C5": {"Vzz_1e21_V_per_m2": 3.46, "asymmetry": 0.93}, "O1": {"Vzz_1e21_V_per_m2": -11.0, "asymmetry": 0.78, "isotope": "17O", "quadrupole_coupling_size_MHz": 6.83, "highest_NQR_line_MHz": 1.87}, "O2": {"Vzz_1e21_V_per_m2": -12.7, "asymmetry": 0.53, "isotope": "17O", "quadrupole_coupling_size_MHz": 7.85, "highest_NQR_line_MHz": 2.24}, "O3": {"Vzz_1e21_V_per_m2": -11.5, "asymmetry": 0.64, "isotope": "17O", "quadrupole_coupling_size_MHz": 7.09, "highest_NQR_line_MHz": 1.99}, "O4": {"Vzz_1e21_V_per_m2": -12.9, "asymmetry": 0.87, "isotope": "17O", "quadrupole_coupling_size_MHz": 7.99, "highest_NQR_line_MHz": 2.16}, "N1": {"Vzz_1e21_V_per_m2": -7.15, "asymmetry": 0.21, "isotope": "14N", "quadrupole_coupling_size_MHz": 3.53, "highest_NQR_line_MHz": 2.83}, "N2": {"Vzz_1e21_V_per_m2": -8.62, "asymmetry": 0.27, "isotope": "14N", "quadrupole_coupling_size_MHz": 4.26, "highest_NQR_line_MHz": 3.48}, "H1": {"Vzz_1e21_V_per_m2": 2.9, "asymmetry": 0.13, "isotope": "2H", "quadrupole_coupling_size_MHz": 0.2, "highest_NQR_line_MHz": 0.157}, "H2": {"Vzz_1e21_V_per_m2": 2.99, "asymmetry": 0.13, "isotope": "2H", "quadrupole_coupling_size_MHz": 0.207, "highest_NQR_line_MHz": 0.161}, "H3": {"Vzz_1e21_V_per_m2": 2.75, "asymmetry": 0.03, "isotope": "2H", "quadrupole_coupling_size_MHz": 0.19, "highest_NQR_line_MHz": 0.144}, "H4": {"Vzz_1e21_V_per_m2": 3.71, "asymmetry": 0.11, "isotope": "2H", "quadrupole_coupling_size_MHz": 0.257, "highest_NQR_line_MHz": 0.2}, "H5": {"Vzz_1e21_V_per_m2": 2.73, "asymmetry": 0.06, "isotope": "2H", "quadrupole_coupling_size_MHz": 0.189, "highest_NQR_line_MHz": 0.144}, "H6": {"Vzz_1e21_V_per_m2": 3.27, "asymmetry": 0.14, "isotope": "2H", "quadrupole_coupling_size_MHz": 0.226, "highest_NQR_line_MHz": 0.177}, "H7": {"Vzz_1e21_V_per_m2": 2.55, "asymmetry": 0.08, "isotope": "2H", "quadrupole_coupling_size_MHz": 0.176, "highest_NQR_line_MHz": 0.135}}}, "structure": {"cell": {"a": 5.379, "b": 6.984, "c": 9.379, "alpha": 82.47, "beta": 89.75, "gamma": 71.52}, "sites": [["Co", "1a", 0, 0, 0], ["C", "2i", 0.1277, 0.179, 0.7296], ["C", "2i", 0.1488, 0.6904, 0.2476], ["C", "2i", 0.2858, 0.517, 0.3391], ["C", "2i", 0.4619, 0.5862, 0.6982], ["C", "2i", 0.4977, 0.3496, 0.8959], ["O", "2i", 0.1051, 0.2084, 0.1123], ["O", "2i", 0.2322, 0.2183, 0.6146], ["O", "2i", 0.2348, 0.0397, 0.831], ["O", "2i", 0.2463, 0.0115, 0.3797], ["N", "2i", 0.2561, 0.7551, 0.1291], ["N", "2i", 0.3533, 0.5186, 0.8145], ["H", "2i", 0.0562, 0.6816, 0.8683], ["H", "2i", 0.1745, 0.1393, 0.2099], ["H", "2i", 0.2001, 0.4633, 0.4344], ["H", "2i", 0.2226, 0.089, 0.4607], ["H", "2i", 0.3425, 0.7262, 0.6341], ["H", "2i", 0.4343, 0.9335, 0.3814], ["H", "2i", 0.409, 0.2923, 0.9892]], "relaxed_in": "r²SCAN+rVV10", "starting_structure": "a measured one from the Crystallography Open Database"}, "ground_state": {"method": "r²SCAN+rVV10", "program": "dft", "energy_above_hull_meV_per_atom": 157, "magnetic_order": "ferromagnetic", "kind_of_order_is_decided_in_this_method": false}, "notes_on_the_results": {"notes": ["By Löwdin's projections, Co's d orbitals hold 7.25 electrons, and dxy + dx²−y² − (dxz + dyz)/2 − dz² is −0.53, with z along the axis of Vzz. These counts move charge from anions to cations, so they compare only between sites with like neighbours, and to about 0.03 electron. A positive imbalance makes Vzz more positive, but uneven p orbitals, which aren't counted, often outweigh it.", "Where the asymmetry is near 1, Vzz's sign and axis say little.", "The remaining notes are on the crystal's structure and ground state.", "Its volume ends 6% smaller than in the measured structure from which it began. The calculation leaves out thermal and zero-point expansion.", "The magnetic order is undecided, since the lowest states are too close to rank with confidence."]}, "run_times": {"this_property": ["r²SCAN+rVV10 single point with electric field gradients (37 atoms, 120 k-points, spin-polarised): 52 s on 16 vCPUs (Intel Xeon).", "r²SCAN+rVV10 single point (37 atoms, 120 k-points, spin-polarised): 3.3 min on 16 vCPUs (Intel Xeon).", "Together these used 66 vCPU-minutes."]}}